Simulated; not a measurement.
{"material": "amorphous SiO₂/largely crystalline HfO₂ with an oxide layer of 75% Sc and 25% C", "family": "dipole layers between amorphous silica and largely crystalline hafnia", "design": {"dopant": "Sc", "codopant": "C", "share": 25}, "added_cations_1e14_per_cm2": {"C": 1.81, "Sc": 5.44}, "method": "Learned potentials made this structure. NEP89 quenched the two films, and PET-MAD relaxed them, and then, with every mass set to 25 u, melted the middle of the stack at 5000 K, held it at 3200 K for 4.5 ps, cooled it to 1400 K in 9 ps and then to 100 K, and relaxed it. r²SCAN at 500 eV (PAW, Γ point, dipole correction) then relaxed it for up to 12 steps, towards 0.12 eV/Å. Atoms tagged 0 stayed where the potentials put them, and those tagged 2 moved as one body. The undoped stacks' and crystalline oxides' values were calculated beforehand in the DFT code, with the same PAW files. A threshold shift is the vacuum step of a blank, which is the same stack with a layer of HfO₂, less this stack's. In trials with C alone, no chain of bonds joined the silica to the hafnia in 12 of 16 cells. The shift of such a cell is that of two separate faces with the oxide between them, and not of a bonded gate stack. About half of the carbon was free CO₂.", "check_against_measurements": "This method missed its check: for six elements, differences between mean shifts were 0.32 V off, where 0.25 was allowed and predicting no change gives 0.44. That supports a large change's direction, and not its size. The other quantities are unchecked. No measured shift was compared for C. Measured with Sc alone, in other stacks: −0.05 V for a whole film of its oxide, with fixed charge taken out (Adachi et al., ECS Transactions 11(4), 157, 2007).", "limits": "There is no silicon channel, gate metal or fixed charge, and the layer was put at the interface by hand. The potentials have no explicit long-range electrostatics. PET-MAD's energies favour large dipoles more than r²SCAN's do, so it probably exaggerates differences between layers. The slab's free faces can set its gap. The melt's height is fixed by an assumed volume for each oxide, which the added thickness mostly repeats.", "note": "This is one small glass. Its step scatters from glass to glass by 0.6 to 1.2 V, depending on the layer, so only the mean of many is a prediction. A state's shares are as the DFT code divides it among the atoms, and another division would give other shares.", "zero_of_the_shifts": "The blank only adds HfO₂ to HfO₂, which should shift nothing, yet its vacuum step lies 0.26 ± 0.05 V from that of the stack with no layer, for an unknown cause. So the zero of these shifts is unsure by about that much, and those from the blank were mostly more negative than the measured ones. This layer's mean shift is negative from the blank and positive from the stack with no layer, so the calculation doesn't show which way it moves a threshold.", "threshold_shift_of_all_cells_V": {"mean": -0.112, "standard_error": 0.085, "cells": 128, "mean_from_the_stack_with_no_layer": 0.152}, "r2SCAN": {"vacuum_step_hafnia_less_silica_eV": 0.791, "slab_gap_eV": 3.129, "highest_filled_state_shares": {"O": 0.95, "Si": 0.0, "Hf": 0.05, "Sc": 0.0, "C": 0.0}, "lowest_empty_state_shares": {"O": 0.7, "Si": 0.25, "Hf": 0.01, "Sc": 0.04, "C": 0.0}, "threshold_shift_V": -2.79, "largest_force_left_eV_per_angstrom": 0.082, "dopants": {"C": {"effective_coordination_number": 2.48, "oxygen_bond_angstrom": 1.223, "share_of_its_oxygens_on_Si": 0.0, "share_of_its_oxygens_on_Hf": 0.4}, "Sc": {"effective_coordination_number": 4.47, "oxygen_bond_angstrom": 2.046, "share_of_its_oxygens_on_Si": 0.05, "share_of_its_oxygens_on_Hf": 0.8}}, "Si_O_Si_bridges": 48, "oxygens_on_one_Si": 0, "O_O_bonds": 0}, "HSE06_on_that_structure": {"vacuum_step_hafnia_less_silica_eV": 0.807, "slab_gap_eV": 4.044}, "structure_from_the_learned_potentials": {"cell_angstrom": [10.5, 10.5, 29.0], "elements": "O O O O Si O O Si O O O Si O O Si O O Si O O O O O O O O O O Si O Si O Si O O Si O Si O O O O Si O Si O O Si O O Si Si Si O O Si O O O O O Si Si O Si Si O Si Si Si O O O O O O O O O O O Hf Hf O Hf Hf O O O O O O O O O O O O O Hf O Hf O Hf O O O Hf O O O O Hf O O O O O Hf O Hf O Hf Hf Hf Hf Hf Hf Hf Hf O O O Hf Hf O O Hf O O O Hf O Hf O O O O O O O Sc O C Sc O Sc O C Sc O O Sc O Sc", "tags": "101111010100111100110011010010011000100010010101010101110000000101001001112111112221212111222121222222121211122211112212112111112122122222221112111111111111111111111", "positions_angstrom": [[1.312, 1.894, 9.88], [8.316, 8.392, 5.349], [4.772, 3.932, 11.597], [1.245, 0.291, 12.012], [1.371, 1.84, 11.507], [8.761, 4.697, 12.118], [6.318, 6.711, 5.171], [4.332, 2.386, 11.415], [1.421, 1.264, 5.425], [6.552, 0.584, 10.063], [6.534, 1.057, 5.85], [5.37, 5.598, 5.862], [4.46, 9.435, 10.287], [4.38, 5.061, 9.411], [8.5, 8.85, 11.417], [7.855, 0.368, 16.726], [9.181, 1.003, 5.491], [1.27, 0.757, 8.722], [7.66, 10.079, 12.191], [8.041, 2.168, 11.641], [0.269, 9.429, 5.625], [5.67, 9.144, 5.657], [8.075, 7.414, 12.064], [3.3, 7.44, 9.029], [2.613, 5.385, 7.466], [6.634, 5.57, 10.861], [7.86, 4.992, 8.027], [8.038, 2.604, 7.207], [5.042, 5.368, 10.848], [3.978, 0.631, 5.626], [2.709, 4.539, 6.081], [9.083, 6.167, 9.988], [3.625, 8.03, 10.511], [3.137, 3.019, 6.379], [5.168, 0.045, 7.923], [8.206, 8.943, 8.25], [1.112, 9.858, 9.527], [0.126, 0.5, 6.008], [1.202, 4.577, 5.489], [2.591, 0.856, 7.795], [2.846, 2.277, 12.09], [9.595, 8.329, 7.671], [6.825, 8.054, 5.932], [7.243, 5.762, 14.464], [2.78, 1.459, 6.294], [4.248, 1.63, 9.968], [8.992, 4.563, 5.687], [8.131, 5.97, 11.304], [10.44, 6.802, 5.697], [5.471, 1.43, 12.234], [10.389, 5.257, 6.17], [1.055, 9.447, 11.093], [3.793, 6.082, 8.306], [10.107, 8.922, 11.578], [9.374, 3.612, 9.813], [6.974, 0.965, 11.571], [3.939, 5.173, 5.194], [8.042, 10.459, 7.684], [7.034, 8.044, 7.561], [0.086, 0.824, 7.621], [4.993, 6.322, 7.263], [9.786, 8.22, 6.056], [7.77, 4.099, 6.677], [8.129, 8.904, 9.852], [9.235, 4.966, 8.896], [5.054, 0.26, 9.505], [6.305, 4.276, 6.019], [5.329, 0.082, 6.3], [9.208, 3.294, 11.406], [7.97, 1.132, 6.572], [10.423, 5.112, 7.804], [4.397, 6.817, 11.32], [5.321, 3.715, 15.775], [2.257, 7.545, 19.79], [5.79, 7.084, 23.775], [4.513, 0.04, 20.172], [4.693, 3.566, 20.233], [6.934, 0.323, 19.515], [9.757, 5.569, 17.475], [9.489, 0.078, 14.575], [8.552, 1.833, 22.013], [1.832, 8.83, 23.401], [4.419, 0.081, 22.302], [0.395, 7.778, 15.038], [9.666, 3.583, 22.302], [5.803, 5.124, 19.657], [5.831, 5.328, 21.819], [2.88, 9.412, 14.224], [9.886, 10.474, 20.142], [9.879, 7.316, 20.254], [8.232, 7.079, 23.828], [2.98, 0.081, 23.826], [3.303, 5.331, 22.014], [4.222, 6.627, 15.523], [0.539, 7.083, 23.773], [3.957, 0.254, 16.055], [5.79, 3.58, 23.777], [0.582, 8.829, 21.816], [2.98, 3.58, 23.829], [1.832, 5.33, 23.401], [8.231, 0.08, 23.826], [7.084, 8.83, 23.403], [5.639, 9.255, 14.602], [1.832, 1.828, 23.402], [4.981, 7.046, 20.045], [0.58, 5.331, 21.815], [1.718, 0.029, 18.968], [0.786, 8.807, 19.715], [9.778, 3.422, 20.04], [3.303, 1.832, 22.013], [8.554, 8.83, 22.012], [8.552, 5.332, 22.011], [0.731, 6.901, 16.717], [9.672, 1.726, 18.116], [4.71, 5.387, 18.023], [1.9, 4.742, 15.025], [8.231, 3.582, 23.829], [5.83, 1.823, 21.819], [3.48, 7.072, 18.391], [0.58, 1.822, 21.817], [6.383, 2.301, 16.54], [4.789, 8.588, 17.851], [7.083, 1.829, 23.403], [5.788, 9.017, 19.588], [3.988, 8.603, 15.729], [8.803, 3.821, 18.279], [0.516, 1.783, 19.661], [3.765, 4.854, 16.215], [4.417, 3.582, 22.306], [5.517, 1.775, 19.661], [2.98, 7.08, 23.827], [5.831, 8.828, 21.819], [7.538, 8.496, 18.746], [9.669, 0.082, 22.3], [7.083, 5.33, 23.404], [3.303, 8.831, 22.012], [0.54, 3.583, 23.771], [4.418, 7.083, 22.303], [5.79, 0.082, 23.775], [0.539, 0.081, 23.773], [2.571, 2.906, 15.988], [2.64, 1.095, 17.433], [4.707, 1.777, 17.854], [9.669, 7.081, 22.3], [10.295, 8.316, 17.921], [2.245, 8.375, 11.301], [1.926, 2.564, 18.586], [7.926, 7.768, 15.4], [6.398, 1.262, 14.767], [2.372, 8.215, 16.971], [1.068, 0.517, 16.233], [7.542, 10.102, 14.941], [2.256, 5.712, 17.433], [7.576, 6.76, 14.918], [4.613, 0.406, 14.245], [7.681, 5.395, 19.119], [8.532, 10.32, 18.551], [6.862, 3.057, 18.654], [1.57, 3.562, 15.428], [8.84, 6.993, 18.712], [0.41, 3.102, 15.315], [8.254, 3.094, 16.418], [0.885, 9.646, 14.748], [0.12, 2.738, 12.014], [9.736, 1.522, 16.035]]}, "structure_after_r2SCAN": {"cell_angstrom": [10.5, 10.5, 29.0], "elements": "O O O O Si O O Si O O O Si O O Si O O Si O O O O O O O O O O Si O Si O Si O O Si O Si O O O O Si O Si O O Si O O Si Si Si O O Si O O O O O Si Si O Si Si O Si Si Si O O O O O O O O O O O Hf Hf O Hf Hf O O O O O O O O O O O O O Hf O Hf O Hf O O O Hf O O O O Hf O O O O O Hf O Hf O Hf Hf Hf Hf Hf Hf Hf Hf O O O Hf Hf O O Hf O O O Hf O Hf O O O O O O O Sc O C Sc O Sc O C Sc O O Sc O Sc", "tags": "101111010100111100110011010010011000100010010101010101110000000101001001112111112221212111222121222222121211122211112212112111112122122222221112111111111111111111111", "positions_angstrom": [[1.309, 1.906, 9.857], [8.316, 8.392, 5.349], [4.853, 3.933, 11.575], [1.343, 0.309, 11.959], [1.413, 1.866, 11.491], [8.811, 4.731, 12.096], [6.318, 6.711, 5.171], [4.382, 2.394, 11.425], [1.421, 1.264, 5.425], [6.594, 0.59, 10.062], [6.534, 1.057, 5.85], [5.37, 5.598, 5.862], [4.513, 9.419, 10.267], [4.404, 5.068, 9.404], [8.553, 8.869, 11.394], [8.394, 0.498, 16.74], [9.181, 1.003, 5.491], [1.27, 0.757, 8.722], [7.797, 10.14, 12.146], [8.081, 2.215, 11.589], [0.269, 9.429, 5.625], [5.67, 9.144, 5.657], [8.126, 7.442, 12.045], [3.318, 7.441, 9.03], [2.613, 5.385, 7.466], [6.674, 5.602, 10.835], [7.86, 4.992, 8.027], [8.038, 2.604, 7.207], [5.084, 5.375, 10.839], [3.978, 0.631, 5.626], [2.709, 4.539, 6.081], [9.099, 6.185, 9.959], [3.665, 8.031, 10.516], [3.137, 3.019, 6.379], [5.168, 0.045, 7.923], [8.206, 8.943, 8.25], [1.151, 9.851, 9.504], [0.126, 0.5, 6.008], [1.202, 4.577, 5.489], [2.591, 0.856, 7.795], [2.875, 2.355, 12.032], [9.595, 8.329, 7.671], [6.825, 8.054, 5.932], [7.933, 5.887, 14.612], [2.78, 1.459, 6.294], [4.292, 1.619, 9.984], [8.992, 4.563, 5.687], [8.168, 5.998, 11.297], [10.44, 6.802, 5.697], [5.552, 1.461, 12.238], [10.389, 5.257, 6.17], [1.11, 9.46, 11.081], [3.793, 6.082, 8.306], [10.156, 8.93, 11.514], [9.407, 3.623, 9.799], [7.047, 0.995, 11.561], [3.939, 5.173, 5.194], [8.042, 10.459, 7.684], [7.034, 8.044, 7.561], [0.086, 0.824, 7.621], [4.993, 6.322, 7.263], [9.786, 8.22, 6.056], [7.77, 4.099, 6.677], [8.133, 8.902, 9.839], [9.235, 4.966, 8.896], [5.095, 0.256, 9.516], [6.305, 4.276, 6.019], [5.329, 0.082, 6.3], [9.253, 3.326, 11.4], [7.97, 1.132, 6.572], [10.423, 5.112, 7.804], [4.432, 6.815, 11.308], [6.05, 3.802, 15.728], [2.839, 7.58, 19.683], [6.447, 7.164, 23.75], [5.148, 0.132, 20.115], [5.391, 3.643, 20.201], [7.59, 0.359, 19.566], [10.364, 5.643, 17.464], [10.129, 0.108, 14.643], [9.209, 1.913, 21.988], [2.489, 8.91, 23.376], [5.076, 0.161, 22.277], [0.929, 7.763, 15.026], [10.323, 3.663, 22.277], [6.413, 5.249, 19.66], [6.487, 5.408, 21.794], [3.492, 9.523, 14.222], [10.518, 10.555, 20.111], [10.487, 7.398, 20.219], [8.888, 7.159, 23.802], [3.637, 0.161, 23.801], [3.96, 5.411, 21.989], [4.918, 6.672, 15.504], [1.196, 7.163, 23.748], [4.614, 0.24, 16.137], [6.447, 3.66, 23.752], [1.239, 8.909, 21.791], [3.637, 3.66, 23.804], [2.488, 5.41, 23.376], [8.888, 0.16, 23.801], [7.741, 8.91, 23.378], [6.261, 9.33, 14.586], [2.489, 1.908, 23.377], [5.566, 7.126, 20.021], [1.237, 5.411, 21.79], [2.37, 0.085, 18.982], [1.394, 8.88, 19.702], [10.434, 3.493, 20.009], [3.96, 1.912, 21.988], [9.211, 8.91, 21.987], [9.208, 5.412, 21.986], [1.306, 6.966, 16.728], [10.34, 1.79, 18.081], [5.311, 5.426, 18.008], [2.814, 4.58, 14.731], [8.888, 3.662, 23.804], [6.487, 1.903, 21.794], [4.082, 7.102, 18.317], [1.237, 1.902, 21.792], [7.098, 2.376, 16.524], [5.396, 8.608, 17.815], [7.74, 1.909, 23.378], [6.396, 9.088, 19.578], [4.644, 8.638, 15.721], [9.455, 3.876, 18.268], [1.168, 1.854, 19.648], [4.473, 4.884, 16.155], [5.074, 3.662, 22.281], [6.206, 1.851, 19.635], [3.637, 7.16, 23.802], [6.488, 8.908, 21.794], [8.133, 8.57, 18.714], [10.326, 0.162, 22.275], [7.74, 5.41, 23.379], [3.96, 8.911, 21.987], [1.197, 3.663, 23.746], [5.075, 7.163, 22.278], [6.447, 0.162, 23.75], [1.196, 0.161, 23.748], [3.307, 2.861, 15.973], [3.323, 1.154, 17.485], [5.398, 1.871, 17.818], [10.325, 7.161, 22.275], [10.889, 8.417, 17.9], [2.292, 8.385, 11.304], [2.604, 2.636, 18.604], [8.469, 7.9, 15.639], [6.997, 1.348, 14.695], [2.967, 8.274, 16.864], [1.733, 0.581, 16.287], [8.137, 10.212, 14.974], [2.873, 5.758, 17.256], [8.191, 6.887, 15.114], [5.176, 0.484, 14.326], [8.282, 5.44, 19.081], [9.154, 10.396, 18.543], [7.586, 3.031, 18.585], [2.393, 3.48, 15.246], [9.426, 7.067, 18.692], [1.218, 3.052, 15.099], [8.98, 3.172, 16.361], [1.536, 9.637, 14.903], [0.158, 2.756, 11.993], [10.455, 1.622, 16.004]]}, "run_times": ["melt and quench of 2 cells with the learned potential PET-MAD, 64 runs (165 atoms): 2,082 to 5,912 s each on 4 vCPUs (AMD EPYC, Intel Xeon).", "r²SCAN relaxation, 128 runs (165 atoms): 123 to 1,053 s each on 16 vCPUs (AMD EPYC, Intel Xeon).", "HSE06 single point, 4 runs (165 atoms): 531 to 640 s each on 16 vCPUs (AMD EPYC, Intel Xeon)."]}